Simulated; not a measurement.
{"formula": "NaZnHSe", "space_group": "R-3m", "property": "spin–orbit splittings at the band edges", "method": {"name": "r²SCAN with spin–orbit coupling", "program": "dft", "known_error": "In our tests on 11 semiconductors with no atom heavier than tellurium, r²SCAN's split-off energies were typically 5% under the measured ones (in Carrier and Wei, arXiv:cond-mat/0403409), while its gaps are usually too narrow, and its spin splittings have had only one test against measurement (Sakano et al., arXiv:1205.3005)."}, "notes": ["The bands, and so the gap, were made self-consistent with spin–orbit coupling, with no atom moved.", "The crystal has an inversion, which with time reversal keeps every level twofold, so no band's spins are split.", "The remaining notes are on the crystal's structure and ground state.", "The gap in r²SCAN is typically 20 to 30% too narrow, by our tests."], "values": {"r²SCAN_gap_without_the_coupling_eV": 2.75, "r²SCAN_gap_with_the_coupling_eV": 2.71, "valence_top_at": "Γ", "conduction_bottom_at": "Γ", "valence_spin_splitting_meV": 0, "valence_spin_splitting_coefficient_α_eV_Å": 0, "conduction_spin_splitting_meV": 0, "conduction_spin_splitting_coefficient_α_eV_Å": 0}, "structure": {"cell": {"a": 3.957, "c": 32.312}, "sites": [["Na", "3a", 0, 0, 0], ["Na", "3b", 0, 0, 0.5], ["Zn", "6c", 0, 0, 0.2425], ["H", "6c", 0, 0, 0.1928], ["Se", "6c", 0, 0, 0.3941]], "relaxed_in": "r²SCAN", "starting_structure": "a calculated one from the Alexandria database"}, "ground_state": {"method": "r²SCAN", "program": "dft", "energy_above_hull_meV_per_atom": 0, "magnetic_order": "none"}, "notes_on_the_results": {"notes": ["Without the coupling, neither edge is a threefold level that lies clear of the other bands, so no split-off energy is given."]}, "run_times": {"this_property": ["r²SCAN+SOC single point with band energies (8 atoms, 100 k-points, with a search for the band edges over many further k-points): 7 s on 16 vCPUs (Intel Xeon)."]}}